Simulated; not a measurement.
{"formula": "Al2Se5", "space_group": "I4/m", "property": "spin–orbit splittings at the band edges", "method": {"name": "r²SCAN with spin–orbit coupling", "program": "dft", "known_error": "In our tests on 11 semiconductors with no atom heavier than tellurium, r²SCAN's split-off energies were typically 5% under the measured ones (in Carrier and Wei, arXiv:cond-mat/0403409), while its gaps are usually too narrow, and its spin splittings have had only one test against measurement (Sakano et al., arXiv:1205.3005)."}, "notes": ["The bands, and so the gap, were made self-consistent with spin–orbit coupling, with no atom moved.", "The crystal has an inversion, which with time reversal keeps every level twofold, so no band's spins are split.", "Coordinates of k are in the reciprocal axes of the conventional cell.", "The remaining notes are on the crystal's structure and ground state.", "The gap in r²SCAN+rVV10 is typically 20 to 30% too narrow, by our tests."], "caution": "The crystal's structure or ground state is in some doubt; see the notes after the results.", "structure": {"cell": {"a": 7.3, "c": 6.389}, "sites": [["Al", "4d", 0, 0.5, 0.25], ["Se", "2a", 0, 0, 0], ["Se", "8h", 0.1728, 0.3223, 0]], "relaxed_in": "r²SCAN+rVV10", "starting_structure": "a guess, made by putting other elements into a known structure and scaling its cell"}, "values": {"r²SCAN_gap_without_the_coupling_eV": 1.93, "r²SCAN_gap_with_the_coupling_eV": 1.87, "valence_top_at": "near k = (0.27, 0.14, 0.2)", "conduction_bottom_at": "zone-boundary point k = (1, 0, 0)", "valence_spin_splitting_meV": 0, "valence_spin_splitting_coefficient_α_eV_Å": 0, "conduction_spin_splitting_meV": 0, "conduction_spin_splitting_coefficient_α_eV_Å": 0}, "ground_state": {"method": "r²SCAN+rVV10", "program": "dft", "energy_above_hull_meV_per_atom": 51, "magnetic_order": "none"}, "notes_on_the_results": {"notes": ["Without the coupling, neither edge is a threefold level that lies clear of the other bands, so no split-off energy is given.", "The remaining notes are on the crystal's structure and ground state.", "Another structure of this formula, one built by analogy with a form of Al₂Te₅, in space group C2/m, lies 15 meV per atom below the crystal."]}, "run_times": {"this_property": ["r²SCAN single point, 2 runs (7 atoms): 5 s (4×4×4 k-mesh) and 7 s (6×6×6 k-mesh) on 4 vCPUs (AMD EPYC).", "r²SCAN single point with band energies, 4 runs (7 atoms, 4×4×4 k-mesh): from 8 s (bands at 38 k-points) to 10 s (bands at 59 k-points) on 4 vCPUs (AMD EPYC), summing to 37 s.", "r²SCAN+SOC single point with band energies (7 atoms, 4×4×4 k-mesh, with a search for the band edges over many further k-points): 7 s on 16 vCPUs (AMD EPYC).", "Together these used 5.1 vCPU-minutes."]}}